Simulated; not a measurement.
{"formula": "Tl2Ge3Br8", "space_group": "C2/m", "property": "refractive index and optical absorption", "method": {"name": "r²SCAN+rVV10 by independent particles, moved to HSE06's gap, without excitons, local fields, phonons or spin–orbit coupling", "program": "dft", "known_error": "In our tests on 54 crystals with direct gaps over 1.2 eV, it missed the refractive index measured below the gap by 3% on average, while Abbe numbers were about a quarter too high, and absorption near the edge was often only half the measured."}, "notes": ["If p, d or f levels of Tl form a band edge, spin–orbit coupling mixes them, which can shrink the spread between polarisations.", "The onsets share the error of HSE06's gap. In our tests on 31 oxides and halides of Zn, Cd, Ga, In, Ge, Sn or Sb, HSE06's gap was nearly always narrower than the measured one, by 0.55 eV on average.", "In our tests on five halides of Tl or Pb, HSE06's gap with the coupling was 0.4 to 1.0 eV narrower than the measured one.", "The remaining notes are on the crystal's structure and ground state.", "Without spin–orbit coupling, the gap in r²SCAN+rVV10 of a halide of Tl or Pb is typically about 10% too narrow."], "caution": "Some of these results are doubtful; see the notes after them.", "structure": {"cell": {"a": 15.786, "b": 7.978, "c": 7.181, "beta": 107.15}, "sites": [["Tl", "4i", 0.2541, 0, 0.8231], ["Ge", "2a", 0, 0, 0], ["Ge", "4h", 0, 0.2581, 0.5], ["Br", "4i", 0.1143, 0, 0.3825], ["Br", "4i", 0.3931, 0, 0.5578], ["Br", "8j", 0.1014, 0.249, 0.8926]], "relaxed_in": "r²SCAN+rVV10", "starting_structure": "a calculated one from the Alexandria database"}, "values": {"refractive_index_at_long_wavelengths": 2.29, "electronic_permittivity": 5.23, "refractive_index_at_589_nm": 2.44, "refractive_index_at_589_nm_by_polarisation": {"along b": 2.38, "at 29° from a": 2.4, "at 46° from c": 2.53}, "birefringence_at_long_wavelengths": 0.11, "birefringence_at_589_nm": 0.152, "abbe_number": 11, "onset_of_direct_absorption_at_1_per_μm_eV": 3.1, "onset_above_band_gap_eV": 0.21, "onset_of_direct_absorption_at_10_per_μm_eV": 3.55, "direct_absorption_at_589_nm_per_μm": 0, "efficiency_of_an_ideal_solar_cell_0.5_μm_thick_by_direct_absorption_percent": 3.5}, "ground_state": {"method": "r²SCAN+rVV10", "program": "dft", "energy_above_hull_meV_per_atom": 55, "magnetic_order": "none"}, "notes_on_the_results": {"notes": ["Every transition is moved up by 0.45 eV, which makes the least direct gap 2.99 eV, as in HSE06. The band gap in HSE06 is 2.89 eV, and without phonons nothing is absorbed between the two.", "The transition across r²SCAN+rVV10's least direct gap, at Γ, is allowed: its Kane energy 2|p|²/m is 1.13 eV, as a mean over polarisations.", "Some polarisation reaches 1 per μm at 3.01 eV, and at 3.33 eV all of them do, a spread of 0.32 eV. The first polarisation lies at 40° from a and the last at 25° from c, 87° apart.", "Up to 10 eV, the mean ε₂, smoothed by 0.1 eV, has a peak of 10 at 5.3 eV.", "Sunlight (AM1.5G) offers 2.5 mA/cm² above the band gap of 2.89 eV, of which a film 500 nm thick on a mirror, with no reflection at its front, absorbs 1.5 by direct transitions. With only the radiative loss of a perfect absorber with that gap, a film's efficiency would be 3.5%.", "Spin–orbit coupling, which is left out, narrows the least direct gap by 0.07 eV, and may move the onsets by as much."]}, "run_times": {"this_property": ["HSE06 single point with band energies (13 atoms, 30 k-points, bands at 6 k-points): 26 s on 16 vCPUs (Intel Xeon).", "r²SCAN+rVV10 single point with independent-particle optics (13 atoms, 48 k-points, 137 bands, k·p interpolation between the k-points): 67 s on 4 vCPUs (Intel Xeon).", "r²SCAN+rVV10 single point with independent-particle optics (13 atoms, 48 k-points, 1 k-point for the optics, 31 empty bands): 41 s on 4 vCPUs (Intel Xeon).", "Together these used 14 vCPU-minutes."]}}